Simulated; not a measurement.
{"subject": "A step of wet etching: the Ge–Ge bond of GeH(SiH₃)₂–GeH₃, attacked in water by H₂O₂, as an oxidant, with 3 further water molecules", "context": "The cluster is a free molecule that stands for one site of SiGe, with no lattice to hold it. The etchant is met in peroxide baths. Clusters and etchants are crossed systematically, so this needn't be a workable etch, and one step's rate isn't a film's etch rate.", "cluster_smiles": "[SiH3][GeH:1]([SiH3])[GeH3:2]", "etchant_smiles": "[OH:3][OH:4]", "numbered_atoms": "1 is the centre, 2 leaves it, and 3 or an atom like it attacks, and parts from 4. Protons on N, O, S and halogens are free to move, so the names are of the starting forms.", "total_charge": 0, "method": {"search": "A learned potential (OrbMol-v2), with a correction for the solvent that we fitted to DFT, searched at random for the complexes, intermediates and saddles, with protons passing directly or by way of the other molecules. It kept only paths on which the named etchant breaks the named bond, though a water may bind the centre too, and which leave the cluster's other bonds whole. So an attack by another of the molecules, on another bond or on a capping group may be faster. Most of that search ran on a quicker network that we taught to copy the potential, which then refined the lowest. All structures are closed shells, so no path by way of radicals, or of the solid's own electrons and holes, was searched.", "structures_and_vibrations": "B3LYP-D4 in PySCF, in a C-PCM continuum of water with SMD's radii (but at least 2 Å for metals), then converged the lowest candidates, followed each saddle downhill to both its ends by relaxations in short steps, and gave the vibrations, by differences of its forces. Its basis is def2-SVP on H to F, and def2-TZVP on heavier atoms without the main groups' f functions, with diffuse functions on N, chalcogens and halogens. Every structure, vibration and energy here is from DFT or beyond. ", "energies": "Final energies are single points by PySCF, in the def2-TZVPD basis with density fitting, in SMD's continuum of water at 25 °C, with SMD18's radii for Br and I and at least 2 Å for each metal. Elements past Kr have def2's scalar-relativistic core potentials, and there is no other relativity, no spin–orbit coupling and no counterpoise correction. The second continuum is C-PCM, with 1.2 times the van der Waals radii (1.32 Å for H, and at least 2.4 Å for metals) and no surface tensions. The values in a vacuum are on the same structures. There most ions with two or more negative charges don't bind their last electrons, which only the basis holds in. CCSD(T) is a composite estimate of its basis limit in a vacuum, with ωB97M-V's solvation energy added: Hartree–Fock in quadruple zeta, MP2's correlation extrapolated from triple and quadruple zeta (both by PySCF), and Psi4's DLPNO-CCSD(T) less its local MP2 in triple zeta, with its normal cut-offs, but for a tight one on pairs and looser ones on triples. The bases are jun-cc-pV(n+d)Z for H, B to F and Al to Cl, cc-pwCVnZ for the d block, and aug-cc-pwCVnZ less its highest diffuse shell for the heavier p block, with core potentials from Cu on. The d block's outer cores and the heavier p block's d shells are correlated, and other cores are frozen. On 14 small reactions of ours, the local approximation was 0.014 eV (0.6% of their mean size) from canonical CCSD(T) on average, and at most 0.04 eV (3%), and bound every complex a little too weakly.", "charges_and_bond_orders": "Charges, Wiberg's bond orders (both in intrinsic atomic orbitals) and frontier levels are ωB97M-V's in SMD. Atoms are numbered by their lines in that point's own structure, and angles are in degrees.", "free_energies": "A free energy adds to each method's energy the zero-point and thermal terms of a rigid rotor and harmonic oscillator, with Grimme's free-rotor entropy for soft modes, at 1 mol/L. Each state is the lowest arrangement that was found for it, with no symmetry number or entropy of conformers, so values are for one bond. Changes of conformer and of hydrogen bonds, the moves of protons away from an intermediate's centre or within the reactants' and products' complexes, and a metal's uptake of water are all taken to be fast.", "barriers_and_rates": "The barrier is the largest rise in free energy along the path, from the separate reactants, their complex, or any intermediate that is reached before that rise's top. B3LYP-D4, with estimated thermal terms, judges which minima off the path are so reached. But where such a minimum seemed deep enough to raise the barrier, and its way in lay within about 30 kJ/mol of that top, ωB97M-V at 25 °C settles it for all methods. Every method's barrier is along the path that is lowest by ωB97M-V, which needn't be its own lowest. Rates are Eyring's, with no tunnelling or recrossing. The continuum is that of pure water at 25 °C at every temperature, which is a rough stand-in for a hot or concentrated bath, and its own entropy is counted in the energy. Bringing molecules together costs a gas's entropy here, so a barrier from the separate reactants probably grows too fast with temperature, by roughly 15 kJ/mol in 100 K, and these rates give no reliable activation energy."}, "known_errors": "These calculations missed their check against measurements, in every method. On 31 measured rates of molecules in water, ωB97M-V's barriers are 13 kJ/mol (17%) off on average, which is over a hundredfold in rate. It orders 49 of 53 clearly different pairs of molecules' rates rightly, but its differences are about as far off as the measured ones are large. Against 19 etch rates of Si, Ge and their compounds, each taken as one site's barrier, it's 27 kJ/mol (30%) off, and orders only 16 of 21 clear pairs rightly, so it doesn't predict selectivities. Its 22 activation energies are 30 kJ/mol (51%) too low on average. No molecule tested an oxidation, fluoride's attack on Si, or any bond of Si or Ge but Si–O, and nothing tested HfO₂, ZrO₂, a low-k film or any III–V compound but AlN. For bonds of Ge, ωB97M-V rightly makes SiGe slower than Si in TMAH, but with a barrier 40 kJ/mol (46%) too high. That of Ge in H₂O₂ is 57 (83%) too high, which wrongly makes it slower than Si there, though it really etches far faster. In our oxidations by peroxides, ωB97M-V is on average 14 kJ/mol (about 12% of the barrier) above CCSD(T) at 100 highest saddles whose O–O is over 1.7 Å, by up to 49, but on average level with it at 292 shorter ones. So a barrier with a long O–O is probably too high, and its choice between two mechanisms with unlike O–O lengths is unreliable. The products' complex is the lowest oxidised form that was found, which may lie further steps beyond the last saddle. In our own tests, three new searches in place of the one, with an earlier and less thorough way of following them up, moved 102 barriers by 4 kJ/mol (6%) on average, 13 of them by over 10, and by at most 26. Converging and vibrating the structures again in a triple-zeta basis on every atom moved 21 smaller cases' barriers by 1.2 kJ/mol (1.4%) on average, and by at most 4. The forces leave out the grid's response. Adding it, on a finer grid, moved 34 structures' free energies by 0.3 kJ/mol on average (0.4% of a typical barrier), and by at most 3.", "separate_reactants": {"about": "The zero of every level is the cluster alone at 1 mol/L, and the etchant together with its waters at 1 mol/L, each in the continuum.", "cluster": {"centre": "Ge2", "centre's_charge": -0.08, "centre's_neighbours": [{"atoms": "Ge2–Ge4", "group": "GeH₃, which leaves", "length_ang": 2.44, "bond_order": 0.99, "charge": 0.29}, {"atoms": "Ge2–Si1", "group": "SiH₃", "length_ang": 2.39, "bond_order": 0.99, "charge": 0.45, "angle_from_the_leaving_atom": 110}, {"atoms": "Ge2–Si3", "group": "SiH₃", "length_ang": 2.39, "bond_order": 0.99, "charge": 0.45, "angle_from_the_leaving_atom": 110}, {"atoms": "Ge2–H8", "group": "H", "length_ang": 1.547, "bond_order": 0.96, "charge": -0.06, "angle_from_the_leaving_atom": 109}], "highest_filled_eV": -9.432, "lowest_empty_eV": 1.057}, "etchant_with_its_waters": {"molecules": "H₂O₂ + 3 H₂O", "highest_filled_eV": -10.452}}, "mechanism": "oxidation in one step", "lowest_path_found": [{"point": "the reactants' complex", "molecules": "Ge₂Si₂H₁₀ + H₂O₂ + 3 H₂O", "free_energy_at_25_C_kJ_per_mol": {"ωB97M-V": 29.2, "PBE0-D3(BJ)": 28.5, "r²SCAN-D4": 29.2, "LC-ωPBE-D3(BJ)": 28.3, "ωB97M-V in C-PCM": 42.4}, "energy_without_thermal_terms_by_ωB97M-V_kJ_per_mol": -25.2, "centre": "Ge2", "centre's_charge": -0.08, "centre's_neighbours": [{"atoms": "Ge2–Ge4", "group": "GeH₃, which leaves", "length_ang": 2.442, "bond_order": 0.99, "charge": 0.28}, {"atoms": "Ge2–Si1", "group": "SiH₃", "length_ang": 2.389, "bond_order": 0.99, "charge": 0.44, "angle_from_the_leaving_atom": 111}, {"atoms": "Ge2–Si3", "group": "SiH₃", "length_ang": 2.391, "bond_order": 0.99, "charge": 0.45, "angle_from_the_leaving_atom": 110}, {"atoms": "Ge2–H13", "group": "H", "length_ang": 1.543, "bond_order": 0.96, "charge": -0.06, "angle_from_the_leaving_atom": 109}]}, {"point": "saddle 1", "what": "Between the two ends of its descents, Ge2–O6 forms, Ge4–O6 forms, Ge2–Ge4 breaks, O5–O6 breaks, H21 moves from O6 to O7, H23 moves from O7 to O8, H25 moves from O8 to O9 and H27 moves from O9 to O5.", "unstable_mode_per_cm": "554i", "that_mode_mostly_changes": ["O5–O6", "Ge2–O6", "Ge4–O6"], "free_energy_at_25_C_kJ_per_mol": {"ωB97M-V": 184.5, "PBE0-D3(BJ)": 159.3, "r²SCAN-D4": 115.7, "LC-ωPBE-D3(BJ)": 216.2, "ωB97M-V in C-PCM": 182.1}, "energy_without_thermal_terms_by_ωB97M-V_kJ_per_mol": 135.3, "centre": "Ge2", "centre's_charge": 0.01, "centre's_neighbours": [{"atoms": "Ge2–Ge4", "group": "GeH₃(O), which leaves", "length_ang": 2.633, "bond_order": 0.64, "charge": 0.44}, {"atoms": "Ge2–Si1", "group": "SiH₃", "length_ang": 2.385, "bond_order": 0.98, "charge": 0.47, "angle_from_the_leaving_atom": 130}, {"atoms": "Ge2–Si3", "group": "SiH₃", "length_ang": 2.399, "bond_order": 0.97, "charge": 0.44, "angle_from_the_leaving_atom": 100}, {"atoms": "Ge2–O6", "group": "OH(Ge)(O)", "length_ang": 2.517, "bond_order": 0.23, "charge": -0.45, "hydrogen_bonds_accepted": 0, "angle_from_the_leaving_atom": 52}, {"atoms": "Ge2–H13", "group": "H", "length_ang": 1.551, "bond_order": 0.95, "charge": -0.05, "angle_from_the_leaving_atom": 92}], "other_changing_bonds": [{"atoms": "Ge4–O6", "length_ang": 2.245, "bond_order": 0.29}, {"atoms": "O5–O6", "length_ang": 1.798, "bond_order": 0.63}]}, {"point": "the products' complex", "molecules": "Ge₂Si₂H₁₀O + 4 H₂O", "free_energy_at_25_C_kJ_per_mol": {"ωB97M-V": -316.7, "PBE0-D3(BJ)": -302.4, "r²SCAN-D4": -310.6, "LC-ωPBE-D3(BJ)": -315.5, "ωB97M-V in C-PCM": -304.6}, "energy_without_thermal_terms_by_ωB97M-V_kJ_per_mol": -368.6, "centre": "Ge2", "centre's_charge": 0.46, "centre's_neighbours": [{"atoms": "Ge2–Ge4", "group": "GeH₃(O), which leaves", "length_ang": 3.248, "bond_order": 0, "charge": 0.81}, {"atoms": "Ge2–Si1", "group": "SiH₃", "length_ang": 2.408, "bond_order": 0.96, "charge": 0.42}, {"atoms": "Ge2–Si3", "group": "SiH₃", "length_ang": 2.398, "bond_order": 0.98, "charge": 0.43}, {"atoms": "Ge2–O5", "group": "O(Ge)", "length_ang": 1.849, "bond_order": 0.71, "charge": -0.88, "hydrogen_bonds_accepted": 2}, {"atoms": "Ge2–H13", "group": "H", "length_ang": 1.548, "bond_order": 0.94, "charge": -0.08}], "imaginary_modes_counted_as_real_per_cm": ["9i"]}], "barrier": {"at_25_C_kJ_per_mol": {"ωB97M-V": 184.5, "PBE0-D3(BJ)": 159.3, "r²SCAN-D4": 115.7, "LC-ωPBE-D3(BJ)": 216.2, "ωB97M-V in C-PCM": 182.1}, "range_over_the_methods_kJ_per_mol": 100.5, "that_range_as_percent_of_ωB97M-V's_barrier": 54, "by_ωB97M-V_it_runs": "from the separate reactants to saddle 1", "its_parts_by_ωB97M-V_kJ_per_mol": {"energy_in_a_vacuum": 74.7, "the_continuum": 60.6, "zero_point_energy": -3.0, "thermal_enthalpy": 1.2, "minus_T_times_entropy": 50.9}, "the_same_rise_by_the_structures'_B3LYP-D4_kJ_per_mol": 148.7}, "rates": [{"celsius": 25, "barrier_by_ωB97M-V_kJ_per_mol": 184.5, "log10_of_the_rate_per_second_with_1_mol_per_L_of_etchant": {"ωB97M-V": -19.5, "PBE0-D3(BJ)": -15.1, "r²SCAN-D4": -7.5, "LC-ωPBE-D3(BJ)": -25.1, "ωB97M-V in C-PCM": -19.1}, "log10_of_the_dilute_rate_constant_from_the_separate_reactants_by_ωB97M-V_L_per_mol_s": -19.5}, {"celsius": 80, "barrier_by_ωB97M-V_kJ_per_mol": 194.4, "log10_of_the_rate_per_second_with_1_mol_per_L_of_etchant": {"ωB97M-V": -15.9, "PBE0-D3(BJ)": -12.2, "r²SCAN-D4": -5.7, "LC-ωPBE-D3(BJ)": -20.6, "ωB97M-V in C-PCM": -15.5}}], "net_reaction": {"about": "That bond's reaction with the neutral reagent, between separate molecules in the continuum with no explicit water, each at 1 mol/L but for water, which is pure. The path's own products may differ from these, as by taking up water. Against eight measured equilibria, ωB97M-V's net reactions are 28 kJ/mol (109%) too favourable for the four in which HF replaces a borate's OH, and 6 (47%) off on average for the rest.", "smiles": "OO + [SiH3][GeH]([SiH3])[GeH3] >> O + [SiH3][GeH]([SiH3])[O][GeH3]", "free_energy_at_25_C_kJ_per_mol": {"ωB97M-V": -329.8, "PBE0-D3(BJ)": -313.9, "r²SCAN-D4": -323.1, "LC-ωPBE-D3(BJ)": -327.6, "CCSD(T)": -334.6, "ωB97M-V in C-PCM": -324.7}, "energy_without_thermal_terms_by_ωB97M-V_kJ_per_mol": -342.6}, "starts_in_the_search": 7958, "doubts": ["Some of these results are doubtful; see the notes after them."], "series": ["GeH–GeH₃, with SiH₃ or GeH₃ on the centre, in which what changes is the number of GeH₃ groups on the centre", "GeH(SiH₃)₂–GeH₃ with each etchant"], "structures_ang": {"the separate cluster": ["Si 0.939 -1.906 0.818", "Ge -0.486 -0.023 0.448", "Si 0.721 2.012 0.784", "Ge -1.411 -0.095 -1.809", "H 0.193 -3.178 0.631", "H 1.500 -1.887 2.195", "H 2.068 -1.877 -0.148", "H -1.654 -0.079 1.461", "H 1.845 2.096 -0.185", "H -0.163 3.190 0.580", "H 1.283 2.078 2.159", "H -2.207 -1.397 -2.033", "H -0.274 -0.036 -2.849", "H -2.354 1.102 -2.052"], "the reactants' complex": ["Si -2.617 0.735 0.744", "Ge -1.050 0.194 -0.977", "Si -1.756 1.128 -3.061", "Ge -0.827 -2.228 -1.203", "O 1.746 1.770 2.920", "O 0.379 1.419 2.615", "O 2.883 1.592 0.478", "O 0.709 -1.226 2.237", "O 2.585 -1.157 0.185", "H -2.651 2.200 0.995", "H -2.278 0.041 2.013", "H -3.977 0.302 0.326", "H 0.328 0.787 -0.618", "H -1.864 2.609 -2.978", "H -3.089 0.583 -3.432", "H -0.796 0.789 -4.145", "H -1.942 -2.790 -2.109", "H 0.538 -2.586 -1.831", "H -0.924 -2.928 0.170", "H 2.178 1.768 2.020", "H 0.433 0.428 2.500", "H 2.797 0.627 0.294", "H 2.324 2.019 -0.189", "H -0.090 -1.651 1.888", "H 1.359 -1.270 1.499", "H 2.213 -1.468 -0.657", "H 3.388 -1.687 0.316"], "saddle 1": ["Si -3.195 -0.281 0.332", "Ge -1.570 -1.012 -1.253", "Si -0.896 -3.289 -0.906", "Ge 0.732 0.059 -1.949", "O -0.262 2.458 0.771", "O -0.420 0.998 -0.266", "O 0.508 -0.471 1.715", "O 3.048 0.484 1.847", "O 2.392 2.734 0.467", "H -2.613 -0.307 1.696", "H -3.623 1.103 0.005", "H -4.391 -1.166 0.310", "H -2.142 -0.824 -2.681", "H 0.156 -3.679 -1.879", "H -0.365 -3.438 0.472", "H -2.068 -4.189 -1.069", "H 0.622 1.394 -2.700", "H 0.865 -1.070 -3.022", "H 1.969 -0.040 -1.046", "H -0.772 3.030 0.173", "H -0.091 0.428 0.511", "H 0.071 -0.272 2.557", "H 1.448 -0.170 1.826", "H 3.642 -0.050 1.298", "H 2.898 1.318 1.331", "H 2.660 3.556 0.904", "H 1.399 2.698 0.559"], "the products' complex": ["Si -2.061 -1.520 -1.785", "Ge 0.080 -0.427 -1.644", "Si 0.044 1.966 -1.482", "Ge 1.429 -2.733 0.202", "O 0.858 -1.018 -0.074", "O -0.750 -0.074 1.992", "O 2.671 0.717 1.024", "O -3.131 0.846 0.976", "O 0.879 2.145 2.520", "H -2.429 -2.030 -0.442", "H -2.000 -2.657 -2.738", "H -3.093 -0.559 -2.251", "H 1.033 -0.895 -2.769", "H -0.552 2.497 -2.735", "H -0.782 2.396 -0.328", "H 1.422 2.497 -1.330", "H 0.294 -3.663 -0.259", "H 2.703 -2.927 -0.636", "H 1.688 -2.806 1.711", "H 3.116 1.176 0.296", "H -0.200 -0.469 1.278", "H 2.053 0.080 0.586", "H 1.582 1.738 1.953", "H -2.259 0.519 1.311", "H -2.904 1.562 0.365", "H -0.248 0.733 2.249", "H 0.557 2.904 2.011"]}, "notes_on_the_results": {"doubts": ["The structures' own method gives a barrier 36 kJ/mol lower, so ωB97M-V's own saddle may lie elsewhere."]}, "run_times": ["search by a learned potential (OrbMol-v2) plus a model of solvation (27 atoms): 692 s on 32 vCPUs (AMD EPYC).", "convergence of saddles, with the descents to their ends, by B3LYP-D4 in C-PCM water, in PySCF (27 atoms): 862 s on 8 vCPUs (Intel Xeon).", "relaxation of the lowest candidates by B3LYP-D4 in C-PCM water, in PySCF, 3 runs (15 to 27 atoms): 208 to 492 s each on 8 vCPUs (AMD EPYC, Intel Xeon).", "vibrations by B3LYP-D4 in C-PCM water, in PySCF, 3 runs (27 atoms): 521 to 681 s each on 32 vCPUs (AMD EPYC).", "search by a learned potential (OrbMol-v2) plus a model of solvation, 3 runs (13 to 15 atoms): 28 to 158 s each on 16 vCPUs (AMD EPYC).", "relaxation of the lowest candidates by B3LYP-D4 in C-PCM water, in PySCF, 4 runs (3 to 14 atoms): 17 to 130 s each on 4 vCPUs (AMD EPYC).", "vibrations by B3LYP-D4 in C-PCM water, in PySCF, 2 runs (14 to 15 atoms): 140 to 195 s each on 16 vCPUs (Intel Xeon).", "vibrations by B3LYP-D4 in C-PCM water, in PySCF, 3 runs (3 to 13 atoms): 7 to 184 s each on 4 vCPUs (AMD EPYC, Intel Xeon).", "search by a learned potential (OrbMol-v2) plus a model of solvation, 2 runs (3 to 4 atoms): 10 to 60 s each on 4 vCPUs (AMD EPYC).", "def2-TZVPD single points in PySCF, in four functionals in SMD water, and in ωB97M-V also in C-PCM and a vacuum, 8 runs (3 to 27 atoms): 18 to 1,397 s each on 4 vCPUs (AMD EPYC, Intel Xeon)."]}